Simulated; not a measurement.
{"formula": "Ca2RhBi2", "space_group": "C2/m", "property": "Bader charges", "method": {"name": "r²SCAN+rVV10, with Bader's analysis of the density", "program": "our DFT code", "known_error": "In our tests on over 100 crystals, our DFT code's and VASP's mean charges of an element differed by 0.01 e in the median, and by about 0.3 e at most, in perchlorates, where our DFT code's match a calculation with all the electrons."}, "notes": ["Sites are numbered by element in the order of the structure's list, and are given only where an element's atoms differ by 0.05 e or more.", "A Bader charge is not an oxidation state: in a salt it's usually smaller, and in an alloy it also counts how the atoms share the space.", "Our own script averages the atoms' charges, and gives any maximum of the density on a bond between two like atoms of a non-metal or metalloid to those atoms.", "Electrons between the atoms, as in an electride, count as an atom's unless the density has a maximum there.", "The values leave out spin–orbit coupling."], "values": {"mean_charges_e": {"Ca": 1.37, "Rh": -1.1, "Bi": -0.82}, "charges_of_unlike_sites_e": {"Bi1": -0.42, "Bi2": -1.22}, "mean_basin_volumes_Å3": {"Ca": 15.3, "Rh": 27.3, "Bi": 37.5}}, "structure": {"cell": {"a": 11.235, "b": 4.655, "c": 11.372, "beta": 116.59}, "sites": [["Ca", "4i", 0.0033, 0, 0.3368], ["Ca", "4i", 0.1813, 0, 0.1221], ["Rh", "4i", 0.2807, 0, 0.6599], ["Bi", "4i", 0.3398, 0, 0.4435], ["Bi", "4i", 0.4754, 0, 0.1273]], "relaxed_in": "r²SCAN+rVV10", "starting_structure": "a calculated one from the Alexandria database"}, "ground_state": {"method": "r²SCAN+rVV10", "program": "our DFT code", "energy_above_hull_meV_per_atom": 71, "magnetic_order": "none"}, "run_times": {"this_property": ["Our DFT code, r²SCAN+rVV10 single point with Bader charges (10 atoms, 450 k-points): 23 s on 16 vCPUs (AMD EPYC)."]}}